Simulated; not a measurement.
{"molecule": "Fe(NO)2", "what": "The cross section and rate for the ionisation of dinitrosyliron by electrons, with its polarisability, in the gas", "formula": "FeN2O2", "ligands": {"NO": "nitrosyl"}, "about": "Each species is calculated as one molecule in vacuum, in its lowest form found. Molecules are chosen to fill series, and some have never been made.", "series": ["The ions of FeL2 (L neutral), in the gas", "The ions of Fe(CO)ₙ(NO)2, in the gas"], "method": {"structure": "The lowest form found of the neutral, a singlet, from starts that the learned potential OrbMol-v2 proposed. It was relaxed in ωB97X-D3(BJ), in PySCF.", "cross_section": "The binary-encounter-Bethe (BEB) model of Kim and Rudd (Phys. Rev. A 50, 3954), a formula with no fitted constant, on the binding and kinetic energies of Hartree–Fock orbitals from PySCF 2.15.1. Those are in def2-TZVP. The level with the largest share (100%) of the orbital that ωB97X-D3(BJ)'s ion lacks is moved to ωB97M-V's vertical ionisation energy, as is any that lies above that, and the others keep Hartree–Fock's energies, which are often too deep. The rates depend strongly on those levels, so they're rougher than the peak. It's the total over all the ions that a collision gives, but leaves out excitation followed by autoionisation. Orbitals of like energies are listed together. Atoms beyond Ne have that basis uncontracted, and SBKJC core potentials, after Huo and Kim (Chem. Phys. Lett. 319, 576). Ionisation from those cores is left out.", "on_G₀W₀'s_levels": "The same sum, on ωB97X-D3(BJ)'s orbitals in that basis, with their binding energies from PySCF's G₀W₀ (density-fitted, by analytic continuation), and with no level moved. Each estimates a band of the photoelectron spectrum, without spin–orbit coupling, though beyond about 20 eV a real band often breaks up into satellites. Levels that DFT puts deeper than 40 eV only keep DFT's energies, and are marked so. A level's make-up is Löwdin's, in the free atoms' orbitals. Each spin has levels of its own, which only roughly stand for the ion's multiplets.", "dipole_and_polarisability": "ωB97M-V without its VV10 term, in PySCF, with all electrons in x2c-TZVPPall and diffuse functions. The polarisability is the electronic part alone, from the dipole in small static fields."}, "checks_against_measurements": ["On 1 measured peak cross section of a transition metal's compound, BEB on Hartree–Fock's levels is off by 0.30 Å² (2.0%), but that is too few to judge. BEB on G₀W₀'s levels is off by 9.7%.", "The rates, and the cross sections away from the peak, aren't checked.", "On 23 measured first photoelectron bands of transition metals' compounds (mostly closed shells), G₀W₀ is off by a mean of 0.25 eV (2.6%) and at most 0.7 eV, which passes the limit of 5% that was set beforehand. Their deeper levels aren't checked.", "On 16 measured polarisabilities (of hydrides, halides, three metallocenes and OsO4), ωB97M-V is off by a mean of 0.31 Å³ (3.6%), which passes the limit of 6% that was set beforehand, as do its trends. It had no case like this one, so this counts as unchecked."], "doubts": ["Some of these results are doubtful; see the notes after them."], "vertical_ionisation_energy_eV": {"ωB97M-V": 8.49, "PBE0-D3(BJ)": 8.49, "r²SCAN-D4": 8.28, "B2GP-PLYP-D3(BJ)": 8.07, "CCSD(T)": 8.14}, "Hartree–Fock_orbitals_[binding_eV,kinetic_eV,electrons]": [[10.7, 61.2, 2, "moved to the ionisation energy"], [11.2, 64.5, 2], [13.8, 57.4, 2], [13.9, 181.7, 1], [14.2, 46.6, 2], [15.4, 113.5, 1], [17.1, 61.9, 1], [17.7, 194.3, 1], [18.8, 66.2, 1], [18.9, 197.4, 1], [19.7, 57.3, 4], [19.7, 65.6, 1], [19.8, 107.1, 1], [19.8, 188.7, 2], [22.5, 70.6, 1], [24.6, 90.6, 1], [27.1, 74.9, 1], [27.9, 70.1, 1], [39.5, 72.2, 2], [42.2, 76.8, 2], [69.1, 101.2, 1], [70.7, 103.0, 2], [81.4, 104.7, 2], [83.6, 106.1, 1], [111.5, 55.7, 1], [121.6, 56.8, 1], [425.4, 602.0, 4], [561.1, 794.5, 4]], "BEB_cross_section_Å²": {"10 eV": 0.19, "12 eV": 0.493, "15 eV": 1.11, "20 eV": 2.38, "30 eV": 4.86, "50 eV": 7.37, "70 eV": 8.29, "100 eV": 8.59, "200 eV": 7.61, "500 eV": 4.94, "1000 eV": 3.14}, "its_peak": {"eV": 99, "Å²": 8.59}, "BEB_rate_coefficient_for_Maxwellian_electrons_m³_per_s": {"kT = 2 eV": {"value": 2.6e-16, "with_the_methods'_highest_and_lowest_ionisation_energies": [2.6e-16, 3.2e-16]}, "kT = 3 eV": {"value": 1.7e-15, "with_the_methods'_highest_and_lowest_ionisation_energies": [1.7e-15, 2e-15]}, "kT = 5 eV": {"value": 9.8e-15, "with_the_methods'_highest_and_lowest_ionisation_energies": [9.8e-15, 1.1e-14]}, "kT = 10 eV": {"value": 5.1e-14, "with_the_methods'_highest_and_lowest_ionisation_energies": [5.1e-14, 5.3e-14]}}, "on_G₀W₀'s_levels": {"G₀W₀_levels_[binding_eV,kinetic_eV,electrons,make-up]": [[8.6, 61.7, 2, "56% N 2p, 40% O 2p"], [8.8, 180.9, 1, "100% Fe 3d"], [9.7, 83.7, 2, "39% O 2p, 32% N 2p"], [11.0, 144.7, 1, "62% Fe 3d, 24% Fe 4s"], [11.1, 190.0, 1, "100% Fe 3d"], [11.8, 161.4, 2, "72% Fe 3d, 25% O 2p"], [12.0, 193.8, 1, "100% Fe 3d"], [14.7, 51.7, 2, "55% O 2p, 43% N 2p"], [15.0, 76.9, 2, "39% N 2p, 36% O 2p"], [15.9, 64.8, 1, "37% O 2p, 33% N 2p"], [16.6, 56.2, 4, "55% O 2p, 42% N 2p"], [16.9, 67.0, 1, "40% O 2p, 32% N 2p"], [17.1, 81.5, 1, "47% O 2p"], [17.8, 68.7, 1, "47% O 2p, 23% N 2p"], [20.5, 74.7, 1, "40% N 2s, 25% O 2s"], [21.4, 74.9, 1, "35% N 2s"], [22.5, 76.9, 1, "44% N 2s, 24% O 2s"], [23.1, 71.7, 1, "40% N 2s, 20% O 2s"], [34.6, 74.8, 2, "48% O 2s, 26% N 2s"], [35.8, 76.9, 2, "50% O 2s, 26% N 2s"], [62.1, 102.4, 3, "99% Fe 3p", "DFT's"], [66.2, 104.1, 2, "100% Fe 3p", "DFT's"], [67.6, 104.3, 1, "99% Fe 3p", "DFT's"], [97.5, 55.6, 1, "98% Fe 3s", "DFT's"], [101.8, 56.3, 1, "98% Fe 3s", "DFT's"], [394.8, 601.4, 4, "100% N 1s", "DFT's"], [525.0, 793.8, 4, "100% O 1s", "DFT's"]], "BEB_cross_section_Å²": {"10 eV": 0.218, "12 eV": 0.696, "15 eV": 1.52, "20 eV": 3.27, "30 eV": 6.19, "50 eV": 9.03, "70 eV": 10.1, "100 eV": 10.4, "200 eV": 9.18, "500 eV": 5.97, "1000 eV": 3.79}, "its_peak": {"eV": 98, "Å²": 10.4}, "BEB_rate_coefficient_for_Maxwellian_electrons_m³_per_s": {"kT = 2 eV": 3.4e-16, "kT = 3 eV": 2.3e-15, "kT = 5 eV": 1.3e-14, "kT = 10 eV": 6.5e-14}, "agreement": "Its first level, at 8.62 eV, is 1% above ωB97M-V's vertical ionisation energy. Its peak is 21% above that on Hartree–Fock's levels, and its rate at kT = 3 eV is 35% above theirs."}, "in_ωB97M-V": {"dipole_moment_D": 0.0, "mean_polarisability_Å³": 9.23}, "atoms_in_ωB97X-D3(BJ)_Å": "Fe 0.000 0.000 0.000; N -0.274 -1.417 1.011; O -0.460 -2.368 1.689; N 0.273 1.417 -1.010; O 0.459 2.368 -1.688", "notes_on_the_results": {"doubts": ["In ωB97M-V, Fe(NO)2 is a mixture of spins (⟨S²⟩ is 3.01, against 0.00 for a pure singlet), and no energy is corrected for that.", "In ωB97M-V, Fe(NO)2⁺ at the neutral's structure is a mixture of spins (⟨S²⟩ is 2.47, against 0.75 for a pure doublet), and no energy is corrected for that.", "In r²SCAN-D4, Fe(NO)2⁺ at the neutral's structure slid away from the electronic state that it started in."]}, "run_times": ["ωB97X-D3(BJ) relaxations of a neutral species, with its vibrations, and its single points in four functionals and with spin–orbit coupling, and its ions at that structure, its Hartree–Fock orbitals and its dipole in small fields, in PySCF (5 atoms): 522 s on 4 vCPUs (AMD EPYC).", "ωB97X-D3(BJ) single points of a neutral and its cation, with the neutral's Hartree–Fock orbitals and G0W0 levels, in PySCF (5 atoms): 182 s on 4 vCPUs (Intel Xeon)."]}